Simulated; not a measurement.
{"series": "Ir in conducting nitrides, on a non-metal's site", "what_changes": "the host", "about": "These values are gathered from the members' own records, and the series may have further members that aren't given here. A pair of members is compared in the methods that have both. The methods disagree on it if two put it in opposite orders, each by more than any stated margin, and it's otherwise too close to tell if one is within that margin. Signs are counted likewise. A percentage is null where the mean size is within the margin. Agreement between methods doesn't show that they're right.", "quantities": [{"quantity": "the solution energy from the guest's element, with the replaced atom going to its own pure element, in eV", "methods_and_checks": ["Calculated in the DFT code at 0 K, at r²SCAN's structures, which began from a learned potential's search. The other methods are single points. These solution energies haven't been checked against measurements."], "members": [{"member": "TiN (N site)", "r²SCAN": 7.84, "PBEsol": 7.97, "RPBE": 6.83, "optB86b-vdW": 7.74}, {"member": "Ti₂AlN (N site)", "r²SCAN": 7.73, "PBEsol": 7.86, "RPBE": 6.65, "optB86b-vdW": 7.67}, {"member": "Ti₂N (N site)", "r²SCAN": 6.77, "PBEsol": 7.2, "RPBE": 5.96, "optB86b-vdW": 6.93}, {"member": "ordered TiAlN₂ (N site)", "r²SCAN": 9.0, "PBEsol": 8.86, "RPBE": 7.69, "optB86b-vdW": 8.72}, {"member": "ordered Ti₂CN (C site)", "r²SCAN": 6.03, "PBEsol": 5.97, "RPBE": 5.66, "optB86b-vdW": 5.83}, {"member": "ordered Ti₂CN (N site)", "r²SCAN": 7.91, "PBEsol": 8.11, "RPBE": 6.97, "optB86b-vdW": 7.88}, {"member": "V₂N (N site)", "r²SCAN": 6.31, "PBEsol": 6.72, "RPBE": 5.51, "optB86b-vdW": 6.4}, {"member": "hexagonal VN (N site)", "note": "Its own record lists a doubt.", "r²SCAN": 10.07, "PBEsol": 10.32, "RPBE": 8.88, "optB86b-vdW": 9.97}, {"member": "ZrN (N site)", "r²SCAN": 6.21, "PBEsol": 6.59, "RPBE": 5.49, "optB86b-vdW": 6.38}, {"member": "Nb₂N (N site)", "r²SCAN": 6.68, "PBEsol": 7.05, "RPBE": 5.89, "optB86b-vdW": 6.81}, {"member": "Nb₄N₃ (N site)", "r²SCAN": 7.02, "PBEsol": 7.28, "RPBE": 6.17, "optB86b-vdW": 7.03}, {"member": "hexagonal NbN (N site)", "r²SCAN": 9.58, "PBEsol": 9.72, "RPBE": 8.52, "optB86b-vdW": 9.49}, {"member": "orthorhombic MoN (N site)", "note": "Its own record lists a doubt.", "r²SCAN": 6.71, "PBEsol": 6.79, "RPBE": 5.67, "optB86b-vdW": 6.58}, {"member": "tetragonal Mo₂N (N site)", "note": "Its own record lists a doubt.", "r²SCAN": 6.17, "PBEsol": 6.71, "RPBE": 5.4, "optB86b-vdW": 6.38}, {"member": "HfN (N site)", "r²SCAN": 6.59, "PBEsol": 6.96, "RPBE": 5.74, "optB86b-vdW": 6.72}, {"member": "Ta₂N (N site)", "r²SCAN": 7.21, "PBEsol": 7.5, "RPBE": 6.29, "optB86b-vdW": 7.24}, {"member": "Ta₄N₅ (N site)", "r²SCAN": 4.19, "PBEsol": 4.29, "RPBE": 3.58, "optB86b-vdW": 4.2}, {"member": "Ta₅N₆ (N site)", "note": "Its own record lists a doubt.", "r²SCAN": 4.54, "PBEsol": 4.67, "RPBE": 3.94, "optB86b-vdW": 4.54}, {"member": "ordered Ta₄N₃ (N site)", "note": "Its own record lists a doubt.", "r²SCAN": 7.19, "PBEsol": 7.55, "RPBE": 6.28, "optB86b-vdW": 7.22}, {"member": "ordered TiTaN₂ (N site)", "r²SCAN": 6.59, "PBEsol": 6.86, "RPBE": 5.75, "optB86b-vdW": 6.64}, {"member": "ε-TaN (N site)", "note": "Its own record lists a doubt.", "r²SCAN": 8.23, "PBEsol": 8.24, "RPBE": 7.12, "optB86b-vdW": 8.06}, {"member": "θ-TaN (N site)", "r²SCAN": 10.45, "PBEsol": 10.52, "RPBE": 9.25, "optB86b-vdW": 10.26}, {"member": "NbO-type WN (N site)", "r²SCAN": 4.27, "PBEsol": 4.34, "RPBE": 3.66, "optB86b-vdW": 4.28}, {"member": "tetragonal W₂N (N site)", "note": "Its own record lists a doubt.", "r²SCAN": 6.46, "PBEsol": 6.7, "RPBE": 5.36, "optB86b-vdW": 6.44}], "agreement": {"margin": 0.05, "all methods": {"on_each_member's_sign": {"agree": 24, "disagree": 0}, "on_each_pair's_order": {"agree": 259, "disagree": 9, "too_close_to_tell": 8}}, "PBEsol against r²SCAN": {"on_each_member's_sign": {"agree": 24, "disagree": 0}, "on_each_pair's_order": {"agree": 266, "disagree": 2, "too_close_to_tell": 8}, "mean_difference": 0.21, "mean_absolute_difference_as_percent_of_the_mean_size": 3.2, "mean_absolute_difference_in_changes_between_members_as_percent_of_their_mean_size": 10.6}, "RPBE against r²SCAN": {"on_each_member's_sign": {"agree": 24, "disagree": 0}, "on_each_pair's_order": {"agree": 261, "disagree": 8, "too_close_to_tell": 7}, "mean_difference": -0.895, "mean_absolute_difference_as_percent_of_the_mean_size": 12.7, "mean_absolute_difference_in_changes_between_members_as_percent_of_their_mean_size": 14.1}, "optB86b-vdW against r²SCAN": {"on_each_member's_sign": {"agree": 24, "disagree": 0}, "on_each_pair's_order": {"agree": 267, "disagree": 2, "too_close_to_tell": 7}, "mean_difference": -0.0142, "mean_absolute_difference_as_percent_of_the_mean_size": 1.4, "mean_absolute_difference_in_changes_between_members_as_percent_of_their_mean_size": 8.1}}}, {"quantity": "the migration barrier of the guest and a vacancy as a pair, along the easiest direction, in eV", "methods_and_checks": ["Calculated in the DFT code at 0 K, at r²SCAN's structures, which began from a learned potential's search. The other methods are single points. In compounds, activation energies were on average 51% off the measured ones, and 9 of 10 were too high. That misses our mark for the values."], "members": [{"member": "TiN (N site)", "r²SCAN": 3.27, "PBEsol": 3.12, "RPBE": 2.81, "optB86b-vdW": 3.15}, {"member": "ordered TiAlN₂ (N site)", "r²SCAN": 3.82, "PBEsol": 3.54, "RPBE": 3.36, "optB86b-vdW": 3.6}, {"member": "hexagonal VN (N site)", "note": "A host atom's hop limits the path, and atoms can take wrong sites well under its top. Cycles with two host atoms on wrong sites weren't tried, so the barrier is an upper bound. Its own record lists a doubt.", "r²SCAN": 3.9, "PBEsol": 3.88, "RPBE": 3.43, "optB86b-vdW": 3.79}, {"member": "ZrN (N site)", "r²SCAN": 3.37, "PBEsol": 3.49, "RPBE": 3.09, "optB86b-vdW": 3.43}, {"member": "hexagonal NbN (N site)", "r²SCAN": 3.58, "PBEsol": 3.23, "RPBE": 3.14, "optB86b-vdW": 3.24}, {"member": "HfN (N site)", "r²SCAN": 3.23, "PBEsol": 3.43, "RPBE": 2.95, "optB86b-vdW": 3.31}, {"member": "ordered TiTaN₂ (N site)", "r²SCAN": 2.45, "PBEsol": 2.57, "RPBE": 2.3, "optB86b-vdW": 2.53}, {"member": "θ-TaN (N site)", "r²SCAN": 4.12, "PBEsol": 3.71, "RPBE": 3.62, "optB86b-vdW": 3.74}], "agreement": {"margin": 0.05, "all methods": {"on_each_member's_sign": {"agree": 8, "disagree": 0}, "on_each_pair's_order": {"agree": 23, "disagree": 3, "too_close_to_tell": 2}}, "PBEsol against r²SCAN": {"on_each_member's_sign": {"agree": 8, "disagree": 0}, "on_each_pair's_order": {"agree": 23, "disagree": 3, "too_close_to_tell": 2}, "mean_difference": -0.0963, "mean_absolute_difference_as_percent_of_the_mean_size": 5.9, "mean_absolute_difference_in_changes_between_members_as_percent_of_their_mean_size": 47.0}, "RPBE against r²SCAN": {"on_each_member's_sign": {"agree": 8, "disagree": 0}, "on_each_pair's_order": {"agree": 26, "disagree": 0, "too_close_to_tell": 2}, "mean_difference": -0.38, "mean_absolute_difference_as_percent_of_the_mean_size": 11.0, "mean_absolute_difference_in_changes_between_members_as_percent_of_their_mean_size": 23.4}, "optB86b-vdW against r²SCAN": {"on_each_member's_sign": {"agree": 8, "disagree": 0}, "on_each_pair's_order": {"agree": 24, "disagree": 2, "too_close_to_tell": 2}, "mean_difference": -0.119, "mean_absolute_difference_as_percent_of_the_mean_size": 5.0, "mean_absolute_difference_in_changes_between_members_as_percent_of_their_mean_size": 36.5}}}, {"quantity": "the activation energy at a fixed concentration of vacancies, in eV", "methods_and_checks": ["Calculated in the DFT code at 0 K, at r²SCAN's structures, which began from a learned potential's search. The other methods are single points. In compounds, activation energies were on average 51% off the measured ones, and 9 of 10 were too high. That misses our mark for the values."], "members": [{"member": "TiN (N site)", "r²SCAN": 3.18, "PBEsol": 3.07, "RPBE": 2.75, "optB86b-vdW": 3.11}, {"member": "ordered TiAlN₂ (N site)", "r²SCAN": 2.43, "PBEsol": 2.37, "RPBE": 2.14, "optB86b-vdW": 2.39}, {"member": "hexagonal VN (N site)", "note": "A host atom's hop limits the path, and atoms can take wrong sites well under its top. Cycles with two host atoms on wrong sites weren't tried, so the barrier is an upper bound. Its own record lists a doubt.", "r²SCAN": 2.32, "PBEsol": 2.28, "RPBE": 2.06, "optB86b-vdW": 2.23}, {"member": "ZrN (N site)", "r²SCAN": 3.35, "PBEsol": 3.46, "RPBE": 3.07, "optB86b-vdW": 3.41}, {"member": "hexagonal NbN (N site)", "r²SCAN": 2.43, "PBEsol": 2.11, "RPBE": 2.06, "optB86b-vdW": 2.19}, {"member": "HfN (N site)", "r²SCAN": 3.21, "PBEsol": 3.38, "RPBE": 2.93, "optB86b-vdW": 3.28}, {"member": "ordered TiTaN₂ (N site)", "r²SCAN": 1.96, "PBEsol": 1.91, "RPBE": 1.73, "optB86b-vdW": 1.95}, {"member": "θ-TaN (N site)", "r²SCAN": 2.71, "PBEsol": 2.41, "RPBE": 2.34, "optB86b-vdW": 2.48}], "agreement": {"margin": 0.05, "all methods": {"on_each_member's_sign": {"agree": 8, "disagree": 0}, "on_each_pair's_order": {"agree": 24, "disagree": 1, "too_close_to_tell": 3}}, "PBEsol against r²SCAN": {"on_each_member's_sign": {"agree": 8, "disagree": 0}, "on_each_pair's_order": {"agree": 24, "disagree": 1, "too_close_to_tell": 3}, "mean_difference": -0.075, "mean_absolute_difference_as_percent_of_the_mean_size": 5.4, "mean_absolute_difference_in_changes_between_members_as_percent_of_their_mean_size": 34.1}, "RPBE against r²SCAN": {"on_each_member's_sign": {"agree": 8, "disagree": 0}, "on_each_pair's_order": {"agree": 25, "disagree": 0, "too_close_to_tell": 3}, "mean_difference": -0.314, "mean_absolute_difference_as_percent_of_the_mean_size": 11.6, "mean_absolute_difference_in_changes_between_members_as_percent_of_their_mean_size": 13.3}, "optB86b-vdW against r²SCAN": {"on_each_member's_sign": {"agree": 8, "disagree": 0}, "on_each_pair's_order": {"agree": 25, "disagree": 0, "too_close_to_tell": 3}, "mean_difference": -0.0688, "mean_absolute_difference_as_percent_of_the_mean_size": 3.8, "mean_absolute_difference_in_changes_between_members_as_percent_of_their_mean_size": 23.3}}}, {"quantity": "the binding energy of the lowest pair of the guest and a vacancy, positive where they attract, in eV", "methods_and_checks": ["Calculated in the DFT code at 0 K, at r²SCAN's structures, which began from a learned potential's search. The other methods are single points. In compounds, activation energies were on average 51% off the measured ones, and 9 of 10 were too high. That misses our mark for the values."], "members": [{"member": "TiN (N site)", "r²SCAN": 0.08, "PBEsol": 0.05, "RPBE": 0.06, "optB86b-vdW": 0.04}, {"member": "ordered TiAlN₂ (N site)", "r²SCAN": 1.39, "PBEsol": 1.18, "RPBE": 1.22, "optB86b-vdW": 1.21}, {"member": "hexagonal VN (N site)", "note": "A host atom's hop limits the path, and atoms can take wrong sites well under its top. Cycles with two host atoms on wrong sites weren't tried, so the barrier is an upper bound. Its own record lists a doubt.", "r²SCAN": 1.58, "PBEsol": 1.6, "RPBE": 1.37, "optB86b-vdW": 1.56}, {"member": "ZrN (N site)", "r²SCAN": 0.02, "PBEsol": 0.03, "RPBE": 0.02, "optB86b-vdW": 0.02}, {"member": "hexagonal NbN (N site)", "r²SCAN": 1.15, "PBEsol": 1.12, "RPBE": 1.08, "optB86b-vdW": 1.05}, {"member": "HfN (N site)", "r²SCAN": 0.02, "PBEsol": 0.05, "RPBE": 0.02, "optB86b-vdW": 0.03}, {"member": "ordered TiTaN₂ (N site)", "r²SCAN": 0.49, "PBEsol": 0.66, "RPBE": 0.57, "optB86b-vdW": 0.59}, {"member": "θ-TaN (N site)", "r²SCAN": 1.41, "PBEsol": 1.29, "RPBE": 1.28, "optB86b-vdW": 1.25}], "agreement": {"margin": 0.05, "all methods": {"on_each_member's_sign": {"agree": 5, "disagree": 0, "too_close_to_tell": 3}, "on_each_pair's_order": {"agree": 24, "disagree": 0, "too_close_to_tell": 4}}, "PBEsol against r²SCAN": {"on_each_member's_sign": {"agree": 5, "disagree": 0, "too_close_to_tell": 3}, "on_each_pair's_order": {"agree": 24, "disagree": 0, "too_close_to_tell": 4}, "mean_difference": -0.02, "mean_absolute_difference_as_percent_of_the_mean_size": 10.1, "mean_absolute_difference_in_changes_between_members_as_percent_of_their_mean_size": 16.0}, "RPBE against r²SCAN": {"on_each_member's_sign": {"agree": 6, "disagree": 0, "too_close_to_tell": 2}, "on_each_pair's_order": {"agree": 24, "disagree": 0, "too_close_to_tell": 4}, "mean_difference": -0.065, "mean_absolute_difference_as_percent_of_the_mean_size": 11.1, "mean_absolute_difference_in_changes_between_members_as_percent_of_their_mean_size": 14.8}, "optB86b-vdW against r²SCAN": {"on_each_member's_sign": {"agree": 5, "disagree": 0, "too_close_to_tell": 3}, "on_each_pair's_order": {"agree": 24, "disagree": 0, "too_close_to_tell": 4}, "mean_difference": -0.0487, "mean_absolute_difference_as_percent_of_the_mean_size": 9.9, "mean_absolute_difference_in_changes_between_members_as_percent_of_their_mean_size": 13.9}}}]}